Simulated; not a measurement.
{"formula": "RbLaMo2O8", "space_group": "P4/nnc", "property": "effective masses", "method": {"name": "r²SCAN without spin–orbit coupling or phonons, as the bare bands' conductivity masses, averaged over each edge's carriers at 300 K", "program": "Our DFT code and BoltzTraP2 26.3.1"}, "notes": ["A carrier's mass is the harmonic mean over directions.", "The distance to the next band is the least at one k-point, among the states within 0.1 eV of the edge.", "The remaining notes are on the crystal's structure and ground state.", "In a wide-gap oxide of Ti, V, Nb, Ta, Mo or W, the gap in r²SCAN is typically 0 to 15% below the measured edge of absorption, by our tests."], "caution": "Some of these results are doubtful; see the notes after them.", "values": {"electron_mass_mₑ": 5.7, "electron_masses_by_direction_mₑ": {"in the ab plane": 5.6, "along c": 5.8}, "electron_density_of_states_mass_mₑ": 5.8, "effective_density_of_conduction_states_at_300_K_per_cm3": 3.5e+20, "conduction_bottom_at": "Γ", "distance_to_the_next_conduction_band_eV": 0.0, "hole_mass_mₑ": 2.8, "hole_masses_by_direction_mₑ": {"in the ab plane": 2.9, "along c": 2.5}, "hole_density_of_states_mass_mₑ": 5.8, "effective_density_of_valence_states_at_300_K_per_cm3": 3.5e+20, "valence_top_at": "A", "distance_to_the_next_valence_band_eV": 0.0}, "structure": {"origin_choice": 2, "cell": {"a": 6.376, "c": 9.695}, "sites": [["Rb", "2a", 0.25, 0.25, 0.25], ["La", "2b", 0.25, 0.25, 0.75], ["Mo", "4d", 0.25, 0.75, 0], ["O", "16k", 0.0597, 0.6346, 0.1091]], "relaxed_in": "r²SCAN", "starting_structure": "a calculated one from the Materials Project"}, "ground_state": {"method": "r²SCAN", "program": "our DFT code", "energy_above_hull_meV_per_atom": 0, "magnetic_order": "none"}, "notes_on_the_results": {"notes": ["The valence band comes within 0.02 eV of its top at Γ too.", "Two bands meet at the valence top.", "The remaining notes are on the crystal's structure and ground state.", "An estimate puts this formula's other structure higher. It rests on a stored DFT result in VASP's r²SCAN, shifted by a fit to the scale of our DFT code's r²SCAN. Only the shift depends on a structure that a learned potential relaxed."], "on_the_method": {"known_error": "We have no test on bands as narrow as its electrons', whose masses depend strongly on the functional, and whose real carriers often hop as small polarons, while in our tests the holes' masses of nine semiconductors were 13% off HSE06's."}}, "run_times": {"this_property": ["Our DFT code, r²SCAN single point with band energies, 5 runs (24 atoms, 36 k-points): from 9 s (bands at 24 k-points) to 55 s (bands at 320 k-points) on 16 vCPUs (AMD EPYC), summing to 2.4 min.", "Our DFT code, r²SCAN single point with band energies (24 atoms, 36 k-points, bands at 1 k-point): 8 s on 4 vCPUs (AMD EPYC).", "BoltzTraP2, band interpolation and Boltzmann transport (24 atoms, 15 bands, 252 irreducible k-points): 6 s on 4 vCPUs (Intel Xeon).", "Together these used 40 vCPU-minutes."]}}